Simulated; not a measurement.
{"film": "amorphous In–Ga–Zn oxide (In:Ga:Zn = 1:3:6)", "defect": "one added H", "method": "Plane-wave PAW DFT in VASP 6.6.1, with the potentials In_d, Ga_d_GW, Zn, O and H, at 450 eV, in a periodic amorphous cell of about 72 metal atoms, made self-consistent at the one k-point (¼, ¼, ¼). Each run begins with a rough one in PBEsol, which in a charged cell gives a BRMIX warning, as it starts from neutral atoms. Every run is a single point at a structure that r²SCAN relaxed in our DFT code, in a cell that a learned potential had quenched. A defect's structure is a minimum from a search about one site. It needn't be the lowest there, nor its charge the stable one. The cell has one defect for about 100 O, and a uniform background cancels any charge. Its O are matched to the perfect film's by the least movement, which also names any vacant site, and a distance from the defect is from the nearest of that site and its H. r²SCAN and LAK are meta-GGAs, and HSE06 is a screened hybrid. A shift is a core electron's binding energy, as XPS sees it, less its element's mean in the perfect cell. An initial-state shift has no hole, and is that of the depth of r²SCAN's 1s level, for the metals too. A shift with the hole comes from the cost in total energy of taking an electron from one atom's O 1s, In 3d, Ga 2p or Zn 2p shell and out of the cell, while the valence electrons relax, without spin, and the atoms and the other core electrons are held. That cost less the 1s level's depth is set against its mean over eight O, or two atoms of that metal, drawn at random from the perfect cell, and the difference is added to the initial-state shift. A defect's cell is aligned with the perfect one on the levels of the half of the atoms that lie furthest from the defect. The atoms described are any hydroxyl's O, the nearest metal to any H on metal and, where electrons are trapped, the nearby metal or pair of metals whose spheres gain most s electrons in r²SCAN. Beside an H, those must also match the metals that hold the electrons in our DFT code. If that leaves no O or no metal, the most changed one is added, which is that within 4 Å whose 1s level the defect moves most, up or down. In, Ga and Zn count as bonded to O within 2.65, 2.35 and 2.5 Å, and to H within 2.45, 2.2 and 2.25, and H to O within 1.3.", "film's_making": "The film is modelled by 8 cubic, periodic and stoichiometric cells of 154 atoms, with no surface and no hydrogen of their own. A learned potential cooled each from a melt, at 10 K/ps from 1,900 to 700 K, at no pressure. r²SCAN relaxed the cells to zero pressure, though a cube keeps a shear stress of about 1 GPa, and aged them: it put a vacancy (neutral, and +2) or a proton at each O, or a hydride beside each metal atom, relaxed, undid that and relaxed again, and kept any form that was over 0.04 eV lower with no O–O or metal–metal bond. A wider search can still find lower ones. A sputtered or ALD film isn't made so, and its structure may differ.", "known_errors": "An initial-state shift can have the wrong sign beside a defect: in our first 450 or so defects, r²SCAN's hole added 0.4 to 1.0 eV at a hydroxyl, and took 0.3 to 1.0 eV from a metal with trapped electrons, 0.2 ± 0.1 from a hydride's metal and 0.1 ± 0.2 from an O beside a vacancy. Beside a charged defect that was alone, with no free carriers, the shifts would be roughly 0.2 eV higher for each positive charge and lower for each negative one, which can be 100% of them, and that isn't added. The few drawn atoms leave the zero of the shifts with a hole unsure by about 0.04 eV, or 8% of a shift of 0.5 eV. In five defects' cells, a cutoff of 600 eV or four k-points moved r²SCAN's shifts by at most 0.01 eV, or 2% of their mean size. Between gases, such shifts were within about 5% of those of PySCF with all electrons, though each metal had only two or three gases. No larger cell was tried, and no second code has repeated a film.", "lab_check": "Against hydroxyls' measured O 1s shifts in eight crystalline hydroxides and oxyhydroxides, r²SCAN's were 14% (0.16 eV) off on average, mostly too small, which passes our bar of 25%. LAK's and HSE06's were 12% off. In amorphous InGaZnO₄, ZnGa₂O₄ and ZnAl₂O₄, seven separations of O 1s from a metal's line, less the same in that metal's own oxide, were 92% (0.23 eV) off in r²SCAN, which misses that bar, though the sources themselves scatter by 0.1 to 0.3 eV. The shifts of metal–metal bonds in GaSe and InSe had the right sign and were 33% too small, but are too few for a test. No shift at a vacancy or a hydride was checked.", "series": "XPS shifts: added H atoms in amorphous In–Ga–Zn oxide (In:Ga:Zn = 1:3:6)", "cell": {"name": "cell 4, site 91", "atoms_with_no_defect": "In7 Ga21 Zn42 O84", "side_Å": 12.47, "film's_density_g/cm³": 5.44}, "charge": "−1", "hydrogen_is": "H on metal", "atoms_within_4_Å_of_the_defect_or_described_below,_by_their_numbers_in_this_cell,_xyz_in_Å": "H 154: 0.00 0.00 0.00; Zn 57: -0.28 0.58 1.59; In 3: -0.47 0.20 -1.77; O 103: -1.46 -0.99 1.67; O 91: 1.58 -0.04 -2.18; O 102: 2.47 0.96 0.53; In 5: 0.07 -2.42 1.26; O 134: 0.65 -2.51 -0.86; O 106: 0.44 2.43 -1.34; O 97: -1.15 2.26 1.30; O 115: -2.24 1.22 -1.85; Zn 56: 2.34 -1.82 -1.53; In 4: 2.51 1.82 -1.37; O 104: 0.96 1.28 3.00; O 145: -1.46 -1.68 -2.58; O 71: 1.06 -1.65 2.84; Ga 20: -3.17 -0.80 1.16; Zn 28: 1.96 2.39 1.72; Zn 62: -0.57 3.53 0.00; O 93: -3.63 -1.26 -0.56; Ga 12: -3.45 1.73 -0.60; Zn 63: 2.26 -0.15 3.23", "about_this_form": ["This form came from a search for H on metal, which usually isn't the lowest at this charge: in r²SCAN a hydroxyl beside a metal–metal bond is often lower."], "atoms": [{"line": "O 1s of atom 103", "is": "the most changed O within 4 Å", "neighbours_(and_how_many_O_each_metal_has)": "Ga at 1.79 Å (4 O), Zn at 1.96 Å (3 O), In at 2.14 Å (5 O)", "from_the_defect_Å": 2.43, "in_the_perfect_film": "Ga at 1.87 Å (4 O), Zn at 2.09 Å (4 O), In at 2.19 Å (5 O), In at 2.50 Å (6 O)", "moved_from_there_Å": 1.13, "initial-state_shift_in_r²SCAN_eV": -0.27, "of_which_the_change_from_the_perfect_film_eV": -0.94, "shift_with_the_hole_eV": {"r²SCAN": -0.3, "LAK": -0.3, "HSE06": -0.29}}, {"line": "Zn 2p of atom 57", "is": "the nearest metal to an H on metal", "neighbours": "O at 1.91, 1.96 and 2.01 Å; H at 1.71 Å; nearest metal Zn at 2.89 Å", "from_the_defect_Å": 1.71, "in_the_perfect_film": "O at 1.97, 2.00, 2.09 and 2.11 Å; nearest metal Zn at 2.80 Å", "moved_from_there_Å": 0.45, "initial-state_shift_in_r²SCAN_eV": 0.23, "of_which_the_change_from_the_perfect_film_eV": 0.0, "shift_with_the_hole_eV": {"r²SCAN": -0.04, "LAK": -0.1, "HSE06": -0.05}}], "other_atoms_within_4_Å": {"columns": "the atom (and its neighbours), its distance from the defect in Å, its initial-state shift in r²SCAN, and the change in that from the perfect film, in eV", "rows": ["In 3 (5 O and 1 H, was 6 O) 1.84 0.01 -0.44", "O 91 (In2GaZn) 2.69 -0.36 -0.26", "O 102 (In2Zn) 2.70 -0.62 -0.28", "In 5 (5 O) 2.73 -0.28 -0.22", "O 134 (InGaZn2) 2.73 -0.39 -0.01", "O 106 (In2GaZn) 2.81 -0.57 -0.05", "O 97 (InZn2) 2.85 -0.55 0.06", "O 115 (InGaZn) 3.15 -0.35 -0.05", "Zn 56 (4 O) 3.33 -0.28 0.03", "In 4 (6 O) 3.39 -0.41 -0.09", "O 104 (Zn4) 3.40 0.30 0.26", "O 145 (InZn3) 3.41 -0.21 -0.03", "O 71 (InZn2, was InZn3) 3.45 -1.10 -0.71", "Ga 20 (4 O) 3.47 0.00 -0.43", "Zn 28 (4 O) 3.54 -0.21 0.05", "Zn 62 (4 O) 3.58 -0.36 -0.05", "O 93 (Ga2Zn) 3.89 0.01 0.08", "Ga 12 (4 O) 3.90 0.05 -0.07", "Zn 63 (4 O, was 5 O) 3.94 -0.54 -0.14"]}, "initial-state_shifts_in_r²SCAN_of_the_cell's_84_O": {"mean_change_from_the_perfect_film_of_the_11_within_4_Å_eV": -0.18, "greatest_eV": {"here": 0.84, "at_the_same_sites_in_the_perfect_film": 0.88}, "number_over_+0.8_eV": {"here": 1, "at_the_same_sites_in_the_perfect_film": 1}}, "rough_addition_to_the_shifts_beside_the_defect_if_it_were_alone,_with_no_background_or_free_carriers,_as_a_point_charge_in_the_film's_calculated_static_permittivity_eV": -0.23, "mean_seconds_for_one_hole_on_16_vCPUs,_with_the_last_two_starting_from_r²SCAN's_orbitals": {"the start in PBEsol": 183, "r²SCAN": 270, "LAK": 311, "HSE06": 1952}, "run_times": ["r²SCAN ground state, with core levels and field gradients, in VASP, 2 runs (154 to 155 atoms): 381 to 477 s each on 16 vCPUs (AMD EPYC, Intel Xeon).", "single points with a core hole in r²SCAN, then LAK, then HSE06, in VASP, 2 runs (155 atoms): 2,654 to 2,781 s each on 16 vCPUs (Intel Xeon).", "LAK ground state, with core levels and field gradients, in VASP (155 atoms): 566 s on 16 vCPUs (Intel Xeon).", "HSE06 ground state, with core levels and field gradients, in VASP (155 atoms): 2,675 s on 16 vCPUs (Intel Xeon)."]}